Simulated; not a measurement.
{"material": "amorphous SiO₂/largely crystalline HfO₂ with an oxide layer of 75% Gd and 25% V", "family": "dipole layers between amorphous silica and largely crystalline hafnia", "design": {"dopant": "V", "codopant": "Gd", "share": 75}, "added_cations_1e14_per_cm2": {"Gd": 5.44, "V": 1.81}, "method": "Learned potentials made this structure. NEP89 quenched the two films, and PET-MAD relaxed them, and then, with every mass set to 25 u, melted the middle of the stack at 5000 K, held it at 3200 K for 4.5 ps, cooled it to 1400 K in 9 ps and then to 100 K, and relaxed it. r²SCAN in VASP at 420 eV (PAW, Γ point, dipole correction) then relaxed it for up to 12 steps, towards 0.12 eV/Å. Atoms tagged 0 stayed where the potentials put them, and those tagged 2 moved as one body. A threshold shift is the vacuum step of a blank, which is the same stack with a layer of HfO₂, less this stack's. The learned potential is poor for open 4f shells, so it melted Y in place of Gd, and only the DFT relaxation tells the two apart. There Gd is trivalent, with its 4f electrons held in the core, so their levels are left out of the gap. Our DFT code has no PAW file of Eu, Gd or Yb with 4f in the core, so VASP calculated these cells. The undoped ones are our DFT code's.", "check_against_measurements": "This method missed its check: for six elements, differences between mean shifts were 0.32 V off, where 0.25 was allowed and predicting no change gives 0.44. That supports a large change's direction, and not its size. The other quantities are unchecked. Measured with Gd alone, in other stacks: about −0.35 V from a cap of unknown dose, though +0.11 V without the gate's silicon overlayer (Caraveo-Frescas et al., Applied Physics Letters, 2012). No measured shift was compared for V.", "limits": "There is no silicon channel, gate metal or fixed charge, and the layer was put at the interface by hand. The potentials have no explicit long-range electrostatics. PET-MAD's energies favour large dipoles more than r²SCAN's do, so it probably exaggerates differences between layers. The slab's free faces can set its gap. The melt's height is fixed by an assumed volume for each oxide, which the added thickness mostly repeats.", "note": "This is one small glass. Its step scatters from glass to glass by 0.6 to 1.2 V, depending on the layer, so only the mean of many is a prediction. A state's shares are of its weight inside VASP's PAW spheres, and another division would give other shares.", "zero_of_the_shifts": "The blank only adds HfO₂ to HfO₂, which should shift nothing, yet its vacuum step lies 0.26 ± 0.05 V from that of the stack with no layer, for an unknown cause. So the zero of these shifts is unsure by about that much, and those from the blank were mostly more negative than the measured ones.", "threshold_shift_of_all_cells_V": {"mean": -0.349, "standard_error": 0.066, "cells": 128, "mean_from_the_stack_with_no_layer": -0.084}, "r2SCAN": {"vacuum_step_hafnia_less_silica_eV": -0.826, "slab_gap_eV": 1.664, "highest_filled_state_shares": {"O": 0.95, "Si": 0.0, "Hf": 0.05, "V": 0.0, "Gd": 0.0}, "lowest_empty_state_shares": {"O": 0.15, "Si": 0.02, "Hf": 0.0, "V": 0.83, "Gd": 0.0}, "threshold_shift_V": -1.004, "largest_force_left_eV_per_angstrom": 0.097, "dopants": {"Gd": {"effective_coordination_number": 5.31, "oxygen_bond_angstrom": 2.299, "share_of_its_oxygens_on_Si": 0.5, "share_of_its_oxygens_on_Hf": 0.46}, "V": {"effective_coordination_number": 4.86, "oxygen_bond_angstrom": 1.83, "share_of_its_oxygens_on_Si": 0.45, "share_of_its_oxygens_on_Hf": 0.36}}, "Si_O_Si_bridges": 41, "oxygens_on_one_Si": 14, "O_O_bonds": 0}, "structure_from_the_learned_potentials": {"cell_angstrom": [10.5, 10.5, 29.0], "elements": "O O Si O O Si O O O O Si Si O Si O O Si Si Si O Si O O O Si Si O O O O Si Si O O O O Si O O O O O Si O Si Si O Si O O O O Si O O O O O O O O Si O Si Si Si O O Si O O O O O Hf O O O O O O Hf Hf Hf Hf O Hf Hf O O O O O O O Hf O Hf O O O O O O Hf O Hf Hf O O Hf O Hf O O O O O Hf Hf Hf O O Hf O O O Hf O O O Hf Hf O O Hf O O O O Hf Hf O O O O O O O V O Gd O O Gd V O O O Gd O Gd Gd Gd O O", "tags": "1001110011011110011100101001010001101000000101000011000101100111111101012112212121111221111122222121122112221122212211111111222211122122121122221111111111111111111111", "positions_angstrom": [[10.286, 5.701, 10.769], [4.109, 6.675, 7.165], [1.584, 4.051, 7.689], [9.506, 9.17, 12.334], [7.594, 5.735, 10.549], [1.284, 5.02, 10.836], [2.352, 7.379, 5.412], [8.678, 5.124, 7.306], [3.446, 2.168, 9.916], [8.799, 3.46, 9.393], [1.629, 8.667, 6.133], [8.862, 5.386, 11.5], [1.534, 10.439, 12.332], [2.038, 8.862, 9.285], [6.476, 10.104, 11.96], [1.655, 8.47, 7.759], [7.398, 9.168, 8.222], [3.668, 7.09, 11.007], [6.829, 0.266, 10.492], [4.023, 5.786, 14.944], [3.836, 0.393, 5.99], [2.869, 3.189, 7.221], [5.774, 4.808, 13.153], [0.127, 3.354, 7.524], [5.608, 5.646, 14.561], [7.943, 5.652, 5.942], [7.91, 9.407, 5.122], [0.79, 8.772, 10.335], [6.96, 10.434, 7.301], [3.239, 7.849, 9.666], [5.672, 6.67, 7.585], [6.789, 10.482, 5.681], [5.194, 10.15, 5.44], [2.685, 10.317, 9.583], [3.937, 8.133, 12.256], [5.534, 3.272, 6.347], [0.526, 9.15, 11.918], [0.074, 8.82, 5.645], [6.182, 8.06, 8.281], [6.534, 6.389, 6.254], [7.602, 4.289, 5.069], [2.514, 9.981, 5.738], [3.943, 3.288, 5.991], [5.411, 0.445, 9.752], [9.007, 8.393, 5.847], [5.625, 0.555, 13.073], [3.984, 0.674, 7.596], [2.973, 6.073, 6.159], [8.116, 2.613, 6.972], [3.692, 1.853, 5.236], [1.264, 4.002, 12.097], [1.64, 4.402, 9.348], [9.042, 3.619, 7.82], [3.614, 4.779, 5.337], [7.008, 1.477, 5.036], [5.128, 6.472, 10.812], [8.846, 6.849, 5.295], [2.484, 6.042, 11.301], [5.567, 3.906, 10.823], [8.65, 8.45, 7.446], [5.913, 5.393, 8.553], [3.92, 0.843, 9.195], [7.722, 1.567, 10.737], [9.003, 2.565, 10.746], [5.138, 3.516, 12.371], [6.067, 5.315, 10.179], [8.685, 6.162, 12.91], [3.61, 3.307, 12.853], [7.038, 2.917, 5.806], [7.722, 9.658, 9.709], [1.665, 5.462, 6.91], [5.918, 2.126, 12.762], [0.401, 6.006, 23.957], [1.253, 6.558, 18.888], [3.8, 2.429, 17.685], [8.042, 7.747, 21.949], [5.321, 0.752, 22.144], [0.119, 3.665, 14.914], [8.086, 2.495, 23.903], [3.876, 9.447, 20.286], [0.396, 2.506, 23.962], [5.269, 9.505, 18.576], [2.584, 7.668, 19.805], [0.079, 6.418, 17.293], [5.312, 6.076, 18.711], [0.394, 9.509, 23.964], [6.794, 4.246, 23.53], [8.222, 7.763, 19.851], [9.102, 9.483, 20.326], [4.03, 0.271, 12.821], [8.304, 8.795, 15.305], [6.55, 9.291, 17.091], [8.042, 4.244, 21.945], [8.086, 9.492, 23.909], [5.321, 4.252, 22.14], [1.544, 7.757, 23.535], [0.071, 0.754, 22.146], [2.574, 0.56, 19.771], [2.792, 7.763, 21.948], [3.74, 0.315, 18.042], [10.015, 4.305, 17.966], [8.041, 0.744, 21.95], [5.321, 7.755, 22.142], [9.496, 2.43, 20.376], [6.736, 3.555, 17.228], [0.069, 7.756, 22.148], [4.206, 2.502, 22.429], [6.792, 7.747, 23.533], [8.343, 2.763, 16.129], [7.115, 5.095, 18.814], [1.542, 0.756, 23.538], [8.091, 5.991, 23.903], [9.457, 2.501, 22.432], [6.38, 0.201, 19.603], [5.645, 2.5, 23.957], [2.837, 9.508, 23.908], [3.516, 2.348, 19.667], [1.412, 9.373, 19.361], [8.794, 4.161, 19.614], [0.275, 10.091, 17.665], [0.221, 2.673, 16.646], [1.474, 8.174, 12.88], [2.311, 2.976, 16.365], [8.193, 0.862, 19.787], [2.792, 4.255, 21.944], [2.842, 6.007, 23.899], [2.839, 2.51, 23.906], [9.459, 6.001, 22.431], [8.824, 7.678, 17.876], [3.878, 7.693, 18.11], [4.042, 6.182, 20.253], [9.455, 9.504, 22.435], [6.79, 0.747, 23.535], [6.291, 7.79, 19.472], [5.648, 6.0, 23.954], [4.209, 6.003, 22.426], [4.771, 4.278, 17.819], [0.071, 4.251, 22.146], [9.229, 6.07, 20.286], [0.869, 8.326, 16.811], [1.546, 4.254, 23.533], [4.204, 9.504, 22.433], [5.644, 9.5, 23.961], [2.792, 0.761, 21.951], [6.234, 6.793, 16.951], [8.758, 3.76, 11.936], [1.428, 5.872, 15.933], [8.778, 6.179, 15.937], [6.51, 4.609, 15.474], [7.676, 7.538, 16.397], [6.422, 7.044, 14.435], [2.893, 7.458, 16.114], [6.365, 0.05, 14.386], [3.143, 9.138, 14.735], [7.627, 0.434, 16.117], [2.906, 9.289, 13.109], [7.594, 2.626, 18.833], [10.442, 0.8, 16.071], [10.407, 1.863, 10.862], [2.01, 1.987, 11.466], [1.18, 1.311, 18.354], [7.731, 8.358, 13.213], [8.595, 4.422, 14.457], [2.203, 4.328, 14.399], [8.894, 0.144, 18.036], [5.636, 1.945, 16.9]]}, "structure_after_r2SCAN": {"cell_angstrom": [10.5, 10.5, 29.0], "elements": "O O Si O O Si O O O O Si Si O Si O O Si Si Si O Si O O O Si Si O O O O Si Si O O O O Si O O O O O Si O Si Si O Si O O O O Si O O O O O O O O Si O Si Si Si O O Si O O O O O Hf O O O O O O Hf Hf Hf Hf O Hf Hf O O O O O O O Hf O Hf O O O O O O Hf O Hf Hf O O Hf O Hf O O O O O Hf Hf Hf O O Hf O O O Hf O O O Hf Hf O O Hf O O O O Hf Hf O O O O O O O V O Gd O O Gd V O O O Gd O Gd Gd Gd O O", "tags": "1001110011011110011100101001010001101000000101000011000101100111111101012112212121111221111122222121122112221122212211111111222211122122121122221111111111111111111111", "positions_angstrom": [[10.285, 5.634, 10.734], [4.109, 6.675, 7.165], [1.584, 4.051, 7.689], [9.436, 9.073, 12.248], [7.585, 5.67, 10.534], [1.276, 4.945, 10.829], [2.352, 7.379, 5.412], [8.678, 5.124, 7.306], [3.458, 2.144, 9.87], [8.779, 3.422, 9.379], [1.629, 8.667, 6.133], [8.866, 5.306, 11.464], [1.444, 10.348, 12.345], [2.05, 8.814, 9.292], [6.416, 10.013, 11.889], [1.655, 8.47, 7.759], [7.398, 9.168, 8.222], [3.649, 6.999, 11.028], [6.831, 0.224, 10.474], [3.965, 5.586, 14.866], [3.836, 0.393, 5.99], [2.869, 3.189, 7.221], [5.757, 4.684, 13.07], [0.127, 3.354, 7.524], [5.55, 5.417, 14.532], [7.943, 5.652, 5.942], [7.91, 9.407, 5.122], [0.788, 8.723, 10.312], [6.96, 10.434, 7.301], [3.213, 7.761, 9.687], [5.672, 6.67, 7.585], [6.789, 10.482, 5.681], [5.194, 10.15, 5.44], [2.733, 10.256, 9.608], [3.894, 8.025, 12.294], [5.534, 3.272, 6.347], [0.468, 9.059, 11.891], [0.074, 8.82, 5.645], [6.182, 8.06, 8.281], [6.534, 6.389, 6.254], [7.602, 4.289, 5.069], [2.514, 9.981, 5.738], [3.943, 3.288, 5.991], [5.438, 0.426, 9.706], [9.007, 8.393, 5.847], [5.541, 0.422, 13.008], [3.984, 0.674, 7.596], [2.973, 6.073, 6.159], [8.116, 2.613, 6.972], [3.692, 1.853, 5.236], [1.212, 3.892, 12.056], [1.658, 4.369, 9.337], [9.042, 3.619, 7.82], [3.614, 4.779, 5.337], [7.008, 1.477, 5.036], [5.11, 6.38, 10.833], [8.846, 6.849, 5.295], [2.474, 5.945, 11.334], [5.593, 3.8, 10.751], [8.65, 8.45, 7.446], [5.913, 5.393, 8.553], [3.942, 0.808, 9.185], [7.72, 1.515, 10.749], [9.006, 2.495, 10.704], [5.132, 3.389, 12.285], [6.061, 5.245, 10.166], [8.681, 6.064, 12.871], [3.6, 3.175, 12.731], [7.038, 2.917, 5.806], [7.748, 9.632, 9.703], [1.665, 5.462, 6.91], [5.89, 1.994, 12.728], [0.24, 5.632, 23.759], [1.121, 6.26, 18.681], [3.712, 2.057, 17.532], [7.88, 7.374, 21.75], [5.16, 0.378, 21.945], [0.043, 3.352, 14.82], [7.924, 2.122, 23.704], [3.77, 9.079, 20.097], [0.234, 2.132, 23.764], [5.148, 9.111, 18.423], [2.457, 7.308, 19.623], [-0.096, 6.13, 17.099], [5.181, 5.701, 18.558], [0.233, 9.135, 23.765], [6.632, 3.873, 23.332], [8.088, 7.395, 19.67], [8.948, 9.114, 20.155], [3.938, 0.197, 12.714], [8.236, 8.559, 15.157], [6.489, 8.879, 16.925], [7.88, 3.871, 21.746], [7.924, 9.118, 23.71], [5.159, 3.878, 21.942], [1.382, 7.384, 23.336], [-0.09, 0.38, 21.948], [2.48, 0.194, 19.588], [2.63, 7.389, 21.749], [3.65, -0.068, 17.858], [9.905, 3.974, 17.808], [7.88, 0.37, 21.752], [5.159, 7.381, 21.944], [9.358, 2.06, 20.192], [6.614, 3.21, 17.099], [-0.093, 7.383, 21.949], [4.044, 2.129, 22.231], [6.63, 7.374, 23.334], [8.235, 2.468, 15.999], [6.976, 4.714, 18.674], [1.38, 0.383, 23.339], [7.929, 5.618, 23.705], [9.295, 2.127, 22.233], [6.258, -0.158, 19.368], [5.483, 2.126, 23.759], [2.676, 9.134, 23.709], [3.461, 1.945, 19.512], [1.318, 9.038, 19.159], [8.674, 3.801, 19.448], [0.168, 9.781, 17.503], [0.148, 2.368, 16.532], [1.404, 8.08, 12.86], [2.226, 2.65, 16.234], [8.059, 0.503, 19.628], [2.631, 3.881, 21.746], [2.681, 5.633, 23.7], [2.678, 2.136, 23.707], [9.297, 5.627, 22.232], [8.703, 7.37, 17.733], [3.765, 7.349, 17.953], [3.888, 5.822, 20.07], [9.293, 9.13, 22.236], [6.629, 0.373, 23.336], [6.156, 7.42, 19.309], [5.487, 5.627, 23.756], [4.048, 5.63, 22.227], [4.65, 3.904, 17.684], [-0.091, 3.878, 21.948], [9.085, 5.702, 20.107], [0.693, 8.037, 16.625], [1.385, 3.88, 23.334], [4.043, 9.13, 22.234], [5.482, 9.126, 23.762], [2.63, 0.387, 21.752], [6.097, 6.413, 16.839], [8.769, 3.679, 11.89], [1.285, 5.631, 15.745], [8.694, 5.9, 15.82], [6.402, 4.303, 15.382], [7.464, 7.308, 16.235], [6.416, 6.812, 14.454], [2.737, 7.251, 15.958], [6.209, -0.181, 14.313], [3.07, 9.1, 14.73], [7.607, 0.181, 15.984], [2.836, 9.214, 13.093], [7.487, 2.257, 18.661], [10.292, 0.508, 15.937], [10.399, 1.768, 10.769], [2.016, 1.862, 11.417], [1.11, 0.99, 18.179], [7.659, 8.183, 13.09], [8.523, 4.184, 14.372], [2.128, 4.075, 14.328], [8.809, -0.195, 17.918], [5.528, 1.606, 16.735]]}, "run_times": ["melt and quench of 2 cells with the learned potential PET-MAD, 64 runs (166 atoms): 2,123 to 7,068 s each on 4 vCPUs (AMD EPYC, Intel Xeon).", "r²SCAN relaxation in VASP, 128 runs (166 atoms): 1,186 to 7,533 s each on 16 vCPUs (AMD EPYC, Intel Xeon).", "HSE06 single point in VASP, 4 runs (166 atoms): 1,596 to 2,105 s each on 16 vCPUs (AMD EPYC)."]}